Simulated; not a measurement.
{"formula": "Sb2Se3", "space_group": "P2_1/m", "property": "surface energy and band edges", "of": {"face": "(0 0 1)", "terminations": ["half a plane of Sb, with Se at 0.84 Å beneath it as cut", "half a plane of Sb, with Se at 1.91 Å beneath it as cut"]}, "method": {"name": "r²SCAN+rVV10 on a slab", "program": "dft"}, "notes": ["The cut leaves half of one plane on each side, and a face that ends in a whole plane can have very different values.", "The cut breaks 9.9 Sb–Se (2.61 to 2.92 Å) bonds per nm², for the two new faces together.", "The slab's two sides differ, so its energy and stress are their means, and any pair of numbers is in the order of the terminations.", "The slab is bare and stoichiometric. A learned potential (PET-OMat) chose its cut and starting positions, from which r²SCAN+rVV10 relaxed it, with its middle held.", "The values leave out spin–orbit coupling."], "caution": "Some of these results are doubtful; see the notes after them.", "structure": {"cell": {"a": 6.317, "b": 3.997, "c": 11.278, "beta": 97.17}, "sites": [["Sb", "2e", 0.18, 0.25, 0.1252], ["Sb", "2e", 0.2367, 0.25, 0.4706], ["Se", "2e", 0.5888, 0.25, 0.3703], ["Se", "2e", 0.7721, 0.25, 0.0504], ["Se", "2e", 0.9334, 0.25, 0.7043]], "relaxed_in": "r²SCAN+rVV10", "starting_structure": "a calculated one from the Open Quantum Materials Database", "slab": {"atoms": 40, "thickness_A": 22.4, "surface_cell": {"a": 6.32, "b": 7.99, "gamma": 90.0}}}, "values": {"mean_surface_energy_J_per_m2": null, "ionisation_energy_eV": null, "electron_affinity_eV": null}, "ground_state": {"method": "r²SCAN+rVV10", "program": "dft", "energy_above_hull_meV_per_atom": 43, "magnetic_order": "none"}, "notes_on_the_results": {"notes": ["More than 3.5 Å below the face, neighbouring atoms move 0.5 Å against each other as the slab relaxes, so it may no longer be a piece of this crystal. So its figures are unreliable, and none is given as a value.", "The remaining notes are on the crystal's structure and ground state.", "The crystal's relaxation moved far from the starting structure.", "The crystal lies 43 meV per atom above another structure of this formula, a measured one (COD 1537807) in space group Pnma, whose strongest bonds, judged by their lengths, form chains.", "In r²SCAN+rVV10, a gap as narrow as this crystal's is often half the real one, or less."], "on_the_method": {"known_error": "None applies, since it gives no value."}}, "run_times": {"this_property": ["The learned potential PET-OMat, first guess at the structure, which DFT may not use (10 atoms): 8 s on 4 vCPUs (Intel Xeon).", "The learned potential PET-OMat, screening and relaxations of candidate slabs, 3 runs (at most 128 atoms): from 52 s (1 face) to 3.6 min (14 faces) on 16 vCPUs (AMD EPYC), summing to 5.5 min.", "r²SCAN+rVV10 relaxation in a fixed cell, 8 runs (cell with vacuum): from 34 s (20 atoms, 12 k-points, 11 steps) to 3.7 min (60 atoms, 12 k-points, 9 steps) on 16 vCPUs (AMD EPYC), summing to 13 min.", "r²SCAN+rVV10 single point, 15 runs: from 9 s (10 atoms, 144 k-points) to 3.4 min (60 atoms, 63 k-points, cell with vacuum) on 16 vCPUs (AMD EPYC), summing to 15 min.", "r²SCAN+rVV10 single point (20 atoms, 10 k-points, cell with vacuum): 37 s on 4 vCPUs (AMD EPYC).", "r²SCAN+rVV10 single point with band energies, 3 runs (cell with vacuum): from 44 s (30 atoms, 24 k-points, bands at 21 k-points) to 2.5 min (60 atoms, 20 k-points, bands at 16 k-points) on 16 vCPUs (AMD EPYC), summing to 4.2 min.", "r²SCAN+rVV10 single point with band energies, 2 runs (10 atoms, bands at 1 k-point): 16 s (70 k-points) and 18 s (72 k-points) on 4 vCPUs (AMD EPYC).", "HSE06 single point with band energies (10 atoms, 70 k-points, bands at 6 k-points): 49 s on 16 vCPUs (AMD EPYC).", "HSE06 single point, 2 runs (10 k-points, cell with vacuum): 19 min (20 atoms) and 50 min (30 atoms) on 16 vCPUs (AMD EPYC).", "Together these used 29 vCPU-hours.", "These runs were for 4 cuts of its faces together."]}}